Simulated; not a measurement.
{"formula": "Ta2Pt3S8", "space_group": "Pbam", "property": "Bader charges", "method": {"name": "r²SCAN, with Bader's analysis of the density", "program": "our DFT code", "known_error": "In our tests on over 100 crystals, our DFT code's and VASP's mean charges of an element differed by 0.01 e in the median, and by about 0.3 e at most, in perchlorates, where our DFT code's match a calculation with all the electrons."}, "notes": ["Sites are numbered by element in the order of the structure's list, and are given only where an element's atoms differ by 0.05 e or more.", "A Bader charge is not an oxidation state: in a salt it's usually smaller, and in an alloy it also counts how the atoms share the space.", "Our own script averages the atoms' charges, and gives any maximum of the density on a bond between two like atoms of a non-metal or metalloid to those atoms.", "The values leave out spin–orbit coupling."], "structure": {"cell": {"a": 10.618, "b": 14.634, "c": 3.46}, "sites": [["Pt", "2a", 0, 0, 0], ["Pt", "4g", 0.1416, 0.2751, 0], ["Ta", "4h", 0.199, 0.8761, 0.5], ["S", "4g", 0.0321, 0.8427, 0], ["S", "4g", 0.2204, 0.9982, 0], ["S", "4h", 0.0703, 0.372, 0.5], ["S", "4h", 0.2362, 0.7107, 0.5]], "relaxed_in": "r²SCAN", "starting_structure": "a calculated one from the Materials Project"}, "values": {"mean_charges_e": {"Pt": 0.18, "Ta": 2.07, "S": -0.58}, "charges_of_unlike_sites_e": {"S1": -0.71, "S2": -0.71, "S3": -0.46, "S4": -0.46}, "mean_basin_volumes_Å3": {"Pt": 18.3, "Ta": 11.6, "S": 23.7}}, "ground_state": {"method": "r²SCAN", "program": "our DFT code", "energy_above_hull_meV_per_atom": 0, "magnetic_order": "none"}, "notes_on_the_results": {"notes": ["The remaining notes are on the crystal's structure and ground state.", "At its size, the gap in r²SCAN is typically 20 to 40% too narrow, by our tests, and can be under half the real one."]}, "run_times": {"this_property": ["Our DFT code, r²SCAN single point with Bader charges (26 atoms, 84 k-points): 19 s on 16 vCPUs (AMD EPYC)."]}}